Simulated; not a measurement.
{"formula": "W6Mo5Mn", "space_group": "P-1", "property": "electric field gradients and quadrupole couplings", "method": {"name": "r²SCAN", "program": "dft", "known_error": "In our tests on 74 crystals, none a known magnet or with a U, 83 quadrupole couplings lay typically 10% from the measured ones, but small ones can be far off, and in four salts with nearly degenerate d orbitals Fe's Mössbauer splittings were mostly 1.6 to 3 times too large."}, "notes": ["The gradients are for atoms at rest. Vzz is the tensor's principal value of largest size. A coupling is the size of eQVzz/h, for the isotope's tabulated quadrupole moment Q (Stone, IAEA, INDC(NDS)-0833, 2021). A site's number counts its element's sites in the structure's order.", "Spin–orbit coupling is left out, which can move the gradients at and beside W. In our tests it moved some heavy elements' by next to nothing, and Bi's in Bi₂Se₃ by over half.", "We haven't compared a gradient at W1, W2 and W3 with measurement, so the known error doesn't cover it.", "The gradients are those of the magnetic state, whose order, uneven filling of the orbitals or slight distortion can give a site a gradient or an asymmetry that the structure's symmetry forbids. Where it makes a site's atoms differ, the largest is given. An NQR line leaves out the hyperfine field of that order, which would split it.", "The remaining notes are on the crystal's structure and ground state.", "r²SCAN can give a metal moments that are too large, or that the real one lacks, and can choose the wrong order."], "caution": "Some of these results are doubtful; see the notes after them.", "structure": {"cell": {"a": 5.224, "b": 5.452, "c": 6.859, "alpha": 82.49, "beta": 78.03, "gamma": 79.94}, "sites": [["W", "2i", 0.1637, 0.0872, 0.3302], ["W", "2i", 0.1667, 0.5834, 0.334], ["W", "2i", 0.4947, 0.7481, 0.9998], ["Mo", "1a", 0, 0, 0], ["Mo", "2i", 0.3305, 0.1693, 0.6694], ["Mo", "2i", 0.3344, 0.6683, 0.6653], ["Mn", "1c", 0, 0.5, 0]], "relaxed_in": "r²SCAN", "starting_structure": "a calculated one from the Alexandria database"}, "values": {"sites": {"W1": {"Vzz_1e21_V_per_m2": 5.62, "asymmetry": 0.36}, "W2": {"Vzz_1e21_V_per_m2": 5.65, "asymmetry": 0.51}, "W3": {"Vzz_1e21_V_per_m2": 6.42, "asymmetry": 0.33}, "Mo1": {"Vzz_1e21_V_per_m2": -3.17, "asymmetry": 0.99, "isotope": "95Mo", "quadrupole_coupling_size_MHz": 1.69, "highest_NQR_line_MHz": 0.447}, "Mo2": {"Vzz_1e21_V_per_m2": -2.09, "asymmetry": 0.68, "isotope": "95Mo", "quadrupole_coupling_size_MHz": 1.11, "highest_NQR_line_MHz": 0.31}, "Mo3": {"Vzz_1e21_V_per_m2": 2.65, "asymmetry": 0.9, "isotope": "95Mo", "quadrupole_coupling_size_MHz": 1.41, "highest_NQR_line_MHz": 0.379}, "Mn": {"Vzz_1e21_V_per_m2": -0.63, "asymmetry": 0.83, "Vzz_axis": "at 29° to its shortest bond (to W)", "isotope": "55Mn", "quadrupole_coupling_size_MHz": 5.02, "highest_NQR_line_MHz": 1.36}}}, "ground_state": {"method": "r²SCAN", "program": "dft", "energy_above_hull_meV_per_atom": 48, "magnetic_order": "antiferromagnetic"}, "notes_on_the_results": {"notes": ["At Mn, a coarser mesh of k-points changes the gradient by 8%.", "By Löwdin's projections, Mn's d orbitals hold 5.61 electrons, and dxy + dx²−y² − (dxz + dyz)/2 − dz² is −0.01, with z along the axis of Vzz. These counts move charge from anions to cations, so they compare only between sites with like neighbours, and to about 0.03 electron. A positive imbalance makes Vzz more positive, but uneven p orbitals, which aren't counted, often outweigh it.", "At W1, W2, W3, Mo1, Mo2 and Mo3, a coarser mesh of k-points may change the gradient by up to a quarter, or by 0.04 × 10²¹ V/m² where it is small.", "Where the asymmetry is near 1, Vzz's sign and axis say little."]}, "run_times": {"this_property": ["r²SCAN single point with electric field gradients, 2 runs (24 atoms, spin-polarised): 3.1 min (270 k-points) and 16 min (504 k-points) on 16 vCPUs (AMD EPYC).", "r²SCAN single point (24 atoms, 270 k-points, spin-polarised): 2.1 min on 16 vCPUs (AMD EPYC).", "Together these used 5.7 vCPU-hours."]}}